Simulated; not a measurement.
{"formula": "BP", "space_group": "F-43m", "property": "sound speeds, the Debye temperature, and rough estimates of the thermal conductivity", "method": {"name": "Christoffel's equation for sound, starting from the crystal as relaxed in PBE+D3", "program": "dft", "run_in": "PBE+D3", "by_quantity": ["Debye temperature, longitudinal speed of sound, transverse speed of sound: PBE+D3, from the elastic constants"], "in_general": "The elastic constants, from strained cells in the ground state's own method, give the speeds and the Debye temperature. Cahill's model gives the conductivity of a glass, and Slack's formula a rough one for the crystal, with no scattering calculated and the anharmonicity guessed from Poisson's ratio. In our test on 51 measured crystals, with r²SCAN's elastic constants, Slack's was typically off by a factor of 2.6, either way. The ground state's own program gives the stresses. Our own scripts fit the elastic constants to them, and apply the published formulas."}, "values": {"longitudinal_sound_speed_of_a_polycrystal_in_km/s": 11.41, "shear_sound_speed_of_a_polycrystal_in_km/s": 7.45, "Debye_mean_of_the_sound_speeds_in_km/s": 8.14, "highest_sound_speed_in_any_direction_in_km/s": 11.9, "lowest_sound_speed_in_any_direction_in_km/s": 6.7, "acoustic_impedance_of_a_polycrystal_in_MRayl": 34.6, "Debye_temperature_from_the_elastic_constants_in_K": 1076, "least_lattice_thermal_conductivity_at_300_K_by_Cahill's_model_in_W/(m_K)": 1.66, "lattice_thermal_conductivity_at_300_K_by_Slack's_formula_in_W/(m_K)": 379.9}, "structure": {"cell": {"a": 4.508}, "sites": [["B", "4a", 0, 0, 0], ["P", "4c", 0.25, 0.25, 0.25]], "relaxed_in": "PBE+D3", "starting_structure": "a measured one from the Crystallography Open Database"}, "notes_on_the_results": {"notes": ["Sound, from the elastic constants by the DFT code's PBE+D3: in a polycrystal 11.41 km/s lengthwise and 7.45 in shear, from a bulk modulus of 170 GPa, a shear modulus of 168 GPa and a density of 3.03 g/cm³. Its acoustic impedance is 34.6 MRayl.", "The three waves' speeds in km/s are 10.77, 8.01 and 8.01 along a. Over all directions they range from 6.70 to 11.90.", "Debye temperature: 1076 K, from a mean speed of 8.14 km/s, which is over the single crystal's directions and weights the slowest waves most.", "Cahill's model gives 1.66 W/(m K) at 300 K for the conductivity that its lattice would have as a glass, which is roughly the least that it could have.", "Slack's formula gives 380 W/(m K) at 300 K, for 2 atoms in the primitive cell and a Grüneisen parameter of 1.05, which is only guessed from Poisson's ratio, 0.13. No scattering of phonons was calculated."]}, "run_times": {"this_calculation": ["PBE+D3 relaxation in a fixed cell for the elastic constants, 2 runs (2 atoms, 9×9×9 k-mesh, 3 steps): 2 to 3 s each on 4 vCPUs (Intel Xeon)."]}}